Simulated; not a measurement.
{"material": "amorphous SiO₂/largely crystalline HfO₂ with an oxide layer of 75% La and 25% Zr", "family": "dipole layers between amorphous silica and largely crystalline hafnia", "design": {"dopant": "La", "codopant": "Zr", "share": 25}, "added_cations_1e14_per_cm2": {"La": 5.44, "Zr": 1.81}, "method": "Learned potentials made this structure. NEP89 quenched the two films, and PET-MAD relaxed them, and then, with every mass set to 25 u, melted the middle of the stack at 5000 K, held it at 3200 K for 4.5 ps, cooled it to 1400 K in 9 ps and then to 100 K, and relaxed it. r²SCAN at 500 eV (PAW, Γ point, dipole correction) then relaxed it for up to 12 steps, towards 0.12 eV/Å. Atoms tagged 0 stayed where the potentials put them, and those tagged 2 moved as one body. The undoped stacks' and crystalline oxides' values were calculated beforehand in the DFT code, with the same PAW files. A threshold shift is the vacuum step of a blank, which is the same stack with a layer of HfO₂, less this stack's.", "check_against_measurements": "This method missed its check: for six elements, differences between mean shifts were 0.32 V off, where 0.25 was allowed and predicting no change gives 0.44. That supports a large change's direction, and not its size. The other quantities are unchecked. No measured shift was compared for Zr.", "limits": "There is no silicon channel, gate metal or fixed charge, and the layer was put at the interface by hand. The potentials have no explicit long-range electrostatics. PET-MAD's energies favour large dipoles more than r²SCAN's do, so it probably exaggerates differences between layers. The slab's free faces can set its gap. The melt's height is fixed by an assumed volume for each oxide, which the added thickness mostly repeats.", "note": "This is one small glass. Its step scatters from glass to glass by 0.6 to 1.2 V, depending on the layer, so only the mean of many is a prediction. A state's shares are as the DFT code divides it among the atoms, and another division would give other shares.", "zero_of_the_shifts": "The blank only adds HfO₂ to HfO₂, which should shift nothing, yet its vacuum step lies 0.26 ± 0.05 V from that of the stack with no layer, for an unknown cause. So the zero of these shifts is unsure by about that much, and those from the blank were mostly more negative than the measured ones.", "threshold_shift_of_all_cells_V": {"mean": -0.582, "standard_error": 0.071, "cells": 128, "mean_from_the_stack_with_no_layer": -0.317}, "r2SCAN": {"vacuum_step_hafnia_less_silica_eV": -1.339, "slab_gap_eV": 4.163, "highest_filled_state_shares": {"Si": 0.02, "O": 0.94, "Hf": 0.0, "La": 0.04, "Zr": 0.0}, "lowest_empty_state_shares": {"Si": 0.0, "O": 0.36, "Hf": 0.28, "La": 0.06, "Zr": 0.3}, "threshold_shift_V": -0.201, "largest_force_left_eV_per_angstrom": 1.968, "dopants": {"La": {"effective_coordination_number": 5.06, "oxygen_bond_angstrom": 2.387, "share_of_its_oxygens_on_Si": 0.54, "share_of_its_oxygens_on_Hf": 0.38}, "Zr": {"effective_coordination_number": 4.88, "oxygen_bond_angstrom": 2.068, "share_of_its_oxygens_on_Si": 0.6, "share_of_its_oxygens_on_Hf": 0.3}}, "Si_O_Si_bridges": 41, "oxygens_on_one_Si": 14, "O_O_bonds": 0}, "structure_from_the_learned_potentials": {"cell_angstrom": [10.5, 10.5, 30.0], "elements": "Si O Si O O O O Si Si Si O Si Si O O O O O Si O O O Si Si O O Si O O Si Si O Si O O O O O Si O O Si O O O O O Si Si O O O O Si Si O O O O O O Si Si O O O O Si O Si O O O Hf Hf O Hf Hf O Hf Hf O O O O O O O O O Hf Hf Hf O O O O O O O Hf Hf Hf Hf O O O O Hf O O O Hf O O Hf O O O O O Hf O O O O O Hf O O O O Hf O Hf Hf Hf Hf O O O O O Hf O La O O O Zr O O O O O La La La La O O Zr O O La", "tags": "111110010000110110011101010101100001001110000101001011000001110010111011222111211211211111222111121211121212111112122212112122121112111112111221111111111111111111111", "positions_angstrom": [[6.494, 5.64, 9.741], [0.768, 6.307, 13.756], [0.837, 3.987, 10.652], [3.392, 1.215, 12.241], [7.192, 1.039, 9.681], [4.228, 0.771, 6.158], [3.615, 0.023, 8.512], [0.787, 6.897, 10.071], [8.544, 1.323, 6.273], [1.654, 8.799, 6.778], [7.317, 7.693, 6.255], [6.32, 3.353, 6.31], [7.414, 5.832, 12.644], [9.861, 3.446, 11.102], [10.498, 6.438, 8.699], [5.094, 2.203, 10.457], [0.075, 7.967, 11.042], [3.289, 8.769, 6.608], [4.272, 9.977, 7.127], [7.176, 6.193, 11.093], [0.677, 0.905, 12.387], [0.285, 5.239, 16.13], [1.027, 1.058, 5.989], [6.336, 2.444, 9.41], [3.034, 5.487, 8.174], [8.831, 1.789, 12.692], [7.544, 6.204, 6.897], [10.357, 3.754, 13.814], [8.376, 9.32, 8.138], [2.593, 9.018, 14.687], [9.276, 3.385, 12.627], [3.107, 3.1, 7.284], [0.102, 6.146, 7.119], [7.594, 2.522, 5.725], [7.888, 10.376, 5.858], [1.819, 3.106, 11.591], [9.104, 5.886, 6.59], [1.35, 9.315, 8.319], [4.854, 2.062, 12.07], [9.477, 0.155, 10.376], [2.372, 7.268, 9.863], [2.081, 4.222, 7.819], [1.308, 1.248, 7.594], [0.946, 4.78, 6.811], [2.177, 1.953, 5.211], [0.742, 5.547, 10.99], [8.712, 1.345, 7.918], [9.605, 0.505, 11.975], [7.343, 9.203, 6.858], [6.665, 4.953, 6.317], [5.856, 1.198, 12.973], [1.139, 9.95, 5.731], [1.765, 9.126, 16.156], [3.466, 6.039, 9.666], [8.544, 0.18, 9.042], [5.803, 9.532, 7.249], [6.145, 2.661, 7.788], [0.892, 7.412, 6.469], [7.179, 6.339, 8.476], [7.972, 4.3, 12.795], [1.254, 3.7, 9.127], [1.972, 1.509, 11.575], [2.012, 0.276, 8.706], [4.918, 3.121, 5.473], [3.369, 5.15, 10.979], [10.025, 1.533, 5.629], [1.761, 0.84, 10.148], [0.82, 4.915, 14.61], [6.724, 4.018, 9.795], [3.613, 2.255, 5.984], [5.043, 6.379, 9.594], [9.22, 9.79, 12.953], [2.039, 9.521, 22.94], [9.045, 7.85, 24.071], [0.306, 5.413, 22.462], [0.252, 6.048, 20.458], [9.051, 2.501, 21.873], [9.004, 1.956, 17.716], [9.055, 4.424, 22.968], [3.935, 5.429, 18.568], [5.548, 7.812, 20.385], [7.296, 6.605, 24.198], [3.791, 3.487, 21.432], [6.597, 5.603, 16.675], [5.543, 1.457, 23.645], [0.683, 7.352, 18.388], [5.476, 4.199, 19.174], [3.168, 7.25, 18.247], [3.825, 1.13, 17.972], [3.883, 3.61, 17.312], [3.786, 0.122, 23.478], [7.287, 0.121, 23.489], [5.543, 7.858, 24.064], [5.443, 9.597, 19.152], [3.758, 0.99, 21.661], [0.322, 8.721, 20.78], [5.603, 1.559, 19.91], [3.798, 9.044, 24.781], [3.552, 7.738, 14.732], [9.046, 1.454, 23.661], [0.288, 0.065, 19.837], [2.143, 2.63, 17.978], [3.735, 0.184, 19.805], [3.806, 5.416, 22.461], [3.728, 6.103, 20.5], [2.045, 1.458, 23.643], [7.364, 6.12, 20.527], [2.034, 6.951, 22.264], [7.09, 5.306, 18.544], [1.97, 1.671, 19.834], [7.325, 0.923, 21.654], [1.38, 9.082, 13.614], [2.034, 2.551, 21.881], [5.556, 4.43, 22.958], [0.027, 3.273, 18.129], [0.285, 0.12, 23.488], [5.536, 6.95, 22.258], [3.795, 6.603, 24.201], [9.058, 1.377, 19.816], [0.291, 9.04, 24.789], [0.137, 0.481, 17.71], [7.275, 0.074, 19.743], [7.285, 9.042, 24.789], [2.064, 4.629, 18.71], [2.055, 4.428, 22.959], [0.296, 6.599, 24.208], [7.329, 3.471, 21.421], [7.311, 5.414, 22.46], [0.28, 3.477, 21.436], [7.372, 8.705, 20.614], [2.36, 4.408, 14.536], [5.545, 9.522, 22.929], [5.633, 2.448, 17.972], [9.187, 9.285, 18.956], [0.219, 5.324, 18.145], [9.166, 7.519, 20.22], [5.558, 2.542, 21.841], [2.042, 7.853, 24.069], [5.64, 6.857, 18.643], [2.032, 9.632, 19.149], [0.297, 0.967, 21.676], [9.048, 6.946, 22.263], [9.039, 9.517, 22.943], [2.062, 7.676, 20.123], [4.585, 3.439, 12.898], [3.777, 5.681, 13.13], [8.552, 6.848, 13.244], [7.228, 0.847, 17.881], [9.514, 8.638, 15.665], [10.301, 7.917, 13.011], [7.625, 3.4, 18.021], [3.395, 10.427, 14.835], [8.9, 6.271, 18.434], [6.272, 9.065, 15.779], [1.745, 2.15, 16.104], [7.068, 0.561, 14.787], [7.47, 7.175, 15.47], [3.799, 2.348, 14.929], [4.362, 8.891, 16.987], [5.772, 2.045, 15.983], [6.127, 6.086, 13.564], [0.089, 8.878, 17.267], [9.013, 1.566, 15.748], [3.735, 8.752, 20.75], [0.461, 0.721, 14.998]]}, "structure_after_r2SCAN": {"cell_angstrom": [10.5, 10.5, 30.0], "elements": "Si O Si O O O O Si Si Si O Si Si O O O O O Si O O O Si Si O O Si O O Si Si O Si O O O O O Si O O Si O O O O O Si Si O O O O Si Si O O O O O O Si Si O O O O Si O Si O O O Hf Hf O Hf Hf O Hf Hf O O O O O O O O O Hf Hf Hf O O O O O O O Hf Hf Hf Hf O O O O Hf O O O Hf O O Hf O O O O O Hf O O O O O Hf O O O O Hf O Hf Hf Hf Hf O O O O O Hf O La O O O Zr O O O O O La La La La O O Zr O O La", "tags": "111110010000110110011101010101100001001110000101001011000001110010111011222111211211211111222111121211121212111112122212112122121112111112111221111111111111111111111", "positions_angstrom": [[6.463, 5.629, 9.723], [0.744, 5.918, 13.826], [0.851, 3.842, 10.648], [3.306, 0.924, 12.205], [7.221, 1.051, 9.696], [4.228, 0.771, 6.158], [3.615, 0.023, 8.512], [0.77, 6.789, 10.108], [8.544, 1.323, 6.273], [1.654, 8.799, 6.778], [7.317, 7.693, 6.255], [6.32, 3.353, 6.31], [7.392, 5.596, 12.566], [9.878, 3.227, 10.993], [10.498, 6.438, 8.699], [5.065, 2.084, 10.462], [0.08, 7.811, 11.131], [3.289, 8.769, 6.608], [4.272, 9.977, 7.127], [7.15, 6.155, 11.084], [0.636, 0.668, 12.401], [-0.052, 4.703, 16.097], [1.027, 1.058, 5.989], [6.297, 2.412, 9.419], [3.034, 5.487, 8.174], [8.775, 1.523, 12.545], [7.544, 6.204, 6.897], [10.168, 3.475, 13.731], [8.376, 9.32, 8.138], [2.731, 8.53, 14.699], [9.192, 3.107, 12.47], [3.107, 3.1, 7.284], [0.102, 6.146, 7.119], [7.594, 2.522, 5.725], [7.888, 10.376, 5.858], [1.801, 2.963, 11.649], [9.104, 5.886, 6.59], [1.35, 9.315, 8.319], [4.84, 1.67, 12.039], [9.495, -0.012, 10.324], [2.349, 7.18, 9.916], [2.081, 4.222, 7.819], [1.308, 1.248, 7.594], [0.946, 4.78, 6.811], [2.177, 1.953, 5.211], [0.705, 5.403, 10.991], [8.712, 1.345, 7.918], [9.587, 0.24, 11.918], [7.343, 9.203, 6.858], [6.665, 4.953, 6.317], [5.803, 0.622, 12.717], [1.139, 9.95, 5.731], [2.117, 8.381, 16.273], [3.461, 5.987, 9.674], [8.544, 0.18, 9.042], [5.803, 9.532, 7.249], [6.145, 2.661, 7.788], [0.892, 7.412, 6.469], [7.179, 6.339, 8.476], [7.893, 4.04, 12.55], [1.299, 3.642, 9.124], [1.888, 1.345, 11.601], [2.012, 0.276, 8.706], [4.918, 3.121, 5.473], [3.366, 5.005, 10.918], [10.025, 1.533, 5.629], [1.669, 0.828, 10.123], [0.655, 4.497, 14.61], [6.625, 4.004, 9.798], [3.613, 2.255, 5.984], [5.02, 6.373, 9.605], [9.243, 9.487, 12.871], [1.328, 8.35, 22.839], [8.334, 6.679, 23.969], [-0.405, 4.242, 22.361], [-0.388, 4.948, 20.333], [8.345, 1.354, 21.791], [8.266, 0.999, 17.611], [8.344, 3.253, 22.866], [3.09, 4.174, 18.633], [4.953, 6.764, 20.4], [6.585, 5.434, 24.097], [3.094, 2.307, 21.328], [5.939, 5.261, 16.645], [4.833, 0.287, 23.543], [-0.134, 6.466, 18.454], [4.825, 3.101, 19.05], [2.282, 5.887, 18.025], [3.103, 0.206, 17.953], [3.128, 2.591, 17.247], [3.076, -1.048, 23.376], [6.577, -1.049, 23.388], [4.832, 6.688, 23.963], [4.836, 8.451, 18.988], [3.049, -0.224, 21.535], [-0.339, 7.655, 20.763], [4.915, 0.408, 19.846], [3.087, 7.874, 24.679], [3.508, 7.108, 14.476], [8.335, 0.283, 23.559], [-0.428, -0.987, 19.754], [1.391, 1.435, 17.839], [3.127, -0.954, 19.634], [3.095, 4.246, 22.359], [2.83, 4.912, 20.478], [1.334, 0.287, 23.541], [6.658, 4.998, 20.404], [1.324, 5.78, 22.162], [6.388, 4.324, 18.415], [1.234, 0.513, 19.77], [6.663, -0.255, 21.544], [1.412, 8.768, 13.758], [1.324, 1.379, 21.766], [4.845, 3.26, 22.856], [-0.718, 2.352, 17.722], [-0.426, -1.051, 23.386], [4.826, 5.779, 22.157], [3.085, 5.432, 24.1], [8.386, 0.402, 19.692], [-0.42, 7.869, 24.688], [-0.246, -0.398, 17.594], [6.667, -1.03, 19.592], [6.574, 7.872, 24.688], [1.286, 3.294, 18.831], [1.344, 3.257, 22.858], [-0.415, 5.428, 24.106], [6.612, 2.316, 21.326], [6.6, 4.244, 22.359], [-0.431, 2.337, 21.332], [6.773, 7.598, 20.491], [2.168, 3.932, 14.638], [4.834, 8.352, 22.827], [4.903, 1.389, 17.913], [8.52, 8.405, 18.91], [-0.319, 4.345, 18.081], [8.605, 6.515, 20.042], [4.853, 1.366, 21.745], [1.331, 6.682, 23.968], [4.744, 5.67, 18.799], [1.345, 8.512, 19.044], [-0.457, -0.156, 21.599], [8.338, 5.776, 22.161], [8.328, 8.346, 22.842], [1.365, 6.544, 20.1], [4.578, 2.954, 13.011], [3.783, 5.14, 13.134], [8.558, 6.507, 13.262], [6.48, -0.116, 17.796], [9.81, 8.031, 15.483], [10.343, 7.554, 13.097], [6.942, 2.483, 17.791], [3.788, 9.726, 14.69], [8.272, 5.141, 18.293], [6.358, 7.902, 15.821], [1.263, 1.245, 15.858], [6.141, -0.414, 14.758], [7.744, 6.26, 15.576], [3.289, 1.8, 14.841], [4.454, 6.906, 16.786], [5.177, 1.346, 15.939], [6.136, 5.69, 13.56], [0.394, 8.037, 17.172], [8.207, 0.544, 15.702], [3.079, 7.597, 20.581], [-0.287, -0.026, 14.902]]}, "run_times": ["melt and quench of 2 cells with the learned potential PET-MAD, 64 runs (165 atoms): 2,070 to 5,464 s each on 4 vCPUs (AMD EPYC, Intel Xeon).", "r²SCAN relaxation, 128 runs (165 atoms): 116 to 907 s each on 16 vCPUs (AMD EPYC, Intel Xeon).", "HSE06 single point, 4 runs (165 atoms): 551 to 879 s each on 16 vCPUs (AMD EPYC, Intel Xeon)."]}